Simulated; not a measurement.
{"formula": "Ru2HfGa", "space_group": "Fm-3m", "property": "orbital make-up of the electronic states", "method": {"name": "r²SCAN, with Löwdin's projections of the states", "program": "our DFT code", "known_error": "In our tests on 61 crystals, our DFT code and VASP agreed within 0.05 eV on a centre and 1 point on a share nine times in ten, but another choice of orbitals often changes a share by 10 to 60% of itself, and typically moves a centre by 0.1 eV, or by 0.3 for an early metal's d and 0.7 for a metal's p."}, "notes": ["Our DFT code projects the states on free atoms' orbitals, made orthogonal by Löwdin's method, and our own script averages over energy, so counts and shares are approximate.", "A shell's centre is the mean energy of the middle 80% of its filled states, over all its element's atoms, and its marks are the means around their 10% and 90% points. Its count includes its share of the bonds, so a formally empty shell has one too.", "Energies are from the Fermi level, and states are counted down to −12 eV, or −17 for Hf 5d, Ga 4s and Ga 4p. A shell may have gaps between its marks, so its centre is a mean and needn't be a level. Weight in a distant band can pull a mark far out, and the centre too.", "Densities of states are of both spins, and are converged to about 5%, except beside narrow peaks and in dips. Those at the Fermi level are averaged over about 0.1 eV, so beside a steep edge they take in its tail.", "The rest of the states lies in shells that aren't named, such as most elements' outer s, or in no orbital, as between the atoms. Most metals' empty p shells aren't projected on, so their neighbours' counts and shares take in part of that weight.", "These states are calculated without spin–orbit coupling, which would split Hf 5d."], "values": {"filled_shells": {"Ru 4d": {"electrons_per_atom": 7.4, "centre_eV": -1.92, "lower_mark_eV": -3.9, "upper_mark_eV": -0.4}, "Hf 5d": {"electrons_per_atom": 2.9, "centre_eV": -2.49, "lower_mark_eV": -5.5, "upper_mark_eV": -0.6}, "Ga 4s": {"electrons_per_atom": 1.1, "centre_eV": -6.86, "lower_mark_eV": -8.1, "upper_mark_eV": -1.6}, "Ga 4p": {"electrons_per_atom": 2.1, "centre_eV": -3.2, "lower_mark_eV": -4.9, "upper_mark_eV": -0.8}}, "states_at_the_fermi_level_per_eV_per_atom": 0.88, "mean_states_per_eV_per_atom_in_ranges_from_the_fermi_level": {"−1.5 to 0 eV": 1.34, "−0.3 to 0 eV": 1.22, "0 to 0.3 eV": 0.59, "0 to 1.5 eV": 0.18}, "shares_at_the_fermi_level_percent": {"Ru 4d": 67, "Hf 5d": 12, "Ga 4p": 11, "Ga 4s": 4, "the rest": 6}, "states_at_the_fermi_level_per_eV_per_atom_of_its_element": {"Ru 4d": 1.19, "Hf 5d": 0.43, "Ga 4s": 0.13, "Ga 4p": 0.39}}, "structure": {"cell": {"a": 6.235}, "sites": [["Ru", "8c", 0.25, 0.25, 0.25], ["Hf", "4a", 0, 0, 0], ["Ga", "4b", 0.5, 0.5, 0.5]], "relaxed_in": "r²SCAN", "starting_structure": "a calculated one from the Materials Project"}, "ground_state": {"method": "r²SCAN", "program": "our DFT code", "energy_above_hull_meV_per_atom": 17, "magnetic_order": "none"}, "notes_on_the_results": {"notes": ["Within 1.5 eV of the Fermi level the density of states, per eV and atom and averaged over about 0.1 eV, is highest (1.93) at −0.95 eV. It stays above half of that from −1.73 to −0.68 eV, which reaches beyond those 1.5 eV. Within 1.5 eV of the Fermi level it is lowest (0.019) at +1.20 eV."]}, "run_times": {"this_property": ["Our DFT code, r²SCAN single point with density of states (4 atoms, 10×10×10 k-mesh, 18×18×18 k-mesh for the density of states): 23 s on 4 vCPUs (Intel Xeon)."]}}